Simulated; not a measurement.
{"material": "NiAl with Zn on 1 of 10 Ni sites", "family": "alloyed compounds of solder joints and wire bonds", "design": {"compound": "NiAl", "pad_additive": "Zn", "pad_percent": 10, "solder_additive": "none", "solder_percent": 10}, "formula": "Ni9ZnAl10", "started_from": "a measured structure of the plain compound (Wyckoff, Crystal Structures, volume 1, 1963; Crystallography Open Database 9008802)", "space_group_of_that_start": "Pm-3m", "method": "r²SCAN, at 0 K, with the cell and atoms relaxed and without spin–orbit coupling", "check_against_measurements": {"summary": "For plain compounds the change of volume passed its check against diffraction, where differences between two missed by 1.6 percentage points (root mean square, 106 crystals), or 2.1 for those of Fe and Co (19). So did an additive's effect on it in alloys without Fe or Co, missing by 0.8 in 10 series. The heat was compared with calorimetry on 52 crystals, and on 11 additions, whose effects it missed by 3.7 kJ for each mole of atoms, against a bar of 2.5, and the energy above rivals is unchecked.", "properties": {"change of volume": {"bar": "missed, with an error in an additive's effect of 1.01 percentage points in alloys with Fe or Co, the only ones that missed, against a bar of 1 and 1.7 for predicting no change", "least_change_taken_as_resolved": "2.2 percentage points"}, "heat of reaction": {"bar": "missed, with an error in a change of 11 kJ for each mole of atoms, against a bar of 8 and 27 for predicting no change", "least_change_taken_as_resolved": "11.1 kJ/mol of atoms"}}}, "warnings": "The compound is in the lowest of the ordered structures that were tried, which isn't always the one that is known, and it may form only when hot or under pressure. Most measured compounds of Cu, Ni, Fe and Co give out more heat than is calculated, so a positive heat needn't mean that one doesn't form. The rivals are the elements and a list of binary compounds, calculated in the same way, with no solid solutions or ternary compounds. Phonons aren't tested.", "volume_change_on_forming_from_the_solid_elements_percent": -10.72, "heat_of_formation_kJ_per_mole_of_atoms": -58.44, "energy_above_its_rivals_kJ_per_mole_of_atoms": 3.02, "rivals_lowest_mixture_by_shares_of_the_atoms": {"Ni2Zn11": 0.059, "Ni3Al4": 0.414, "NiAl": 0.527}, "largest_move_of_an_atom_on_relaxing_angstrom": 0.07, "largest_strain_of_the_cells_shape_percent": 0.2, "keeps_its_structure_and_lies_within_5_kJ_of_its_rivals_beyond_its_plain_compounds_excess": true, "volume_cubic_angstrom_per_atom": 11.972, "density_g_per_cm3": 5.988, "structure_before_relaxing": {"cell_angstrom": [[6.4459, 0.0, 0.0], [-2.5784, 5.9078, 0.0], [-1.2892, -0.5626, 6.2905]], "symbols": ["Ni", "Al", "Ni", "Al", "Ni", "Al", "Ni", "Al", "Ni", "Al", "Ni", "Al", "Ni", "Al", "Ni", "Al", "Ni", "Al", "Zn", "Al"], "fractional_positions": [[-0.0, 0.7, 0.6], [0.75, 0.9, 0.45], [-0.0, 0.9, 0.2], [0.75, 0.1, 0.05], [0.5, 0.7, 0.1], [0.25, 0.9, 0.95], [-0.0, 0.1, 0.8], [0.75, 0.3, 0.65], [0.5, 0.9, 0.7], [0.25, 0.1, 0.55], [0.0, 0.3, 0.4], [0.75, 0.5, 0.25], [0.5, 0.1, 0.3], [0.25, 0.3, 0.15], [-0.0, 0.5, 0.0], [0.75, 0.7, 0.85], [0.5, 0.3, 0.9], [0.25, 0.5, 0.75], [0.5, 0.5, 0.5], [0.25, 0.7, 0.35]]}, "structure_after_relaxing": {"cell_angstrom": [[6.4357, -0.0067, -0.0052], [-2.5804, 5.9113, -0.0014], [-1.2917, -0.5651, 6.2983]], "symbols": ["Ni", "Al", "Ni", "Al", "Ni", "Al", "Ni", "Al", "Ni", "Al", "Ni", "Al", "Ni", "Al", "Ni", "Al", "Ni", "Al", "Zn", "Al"], "fractional_positions": [[-0.0061, 0.69383, 0.60086], [0.75583, 0.91132, 0.44686], [0.00067, 0.90652, 0.20173], [0.74839, 0.10031, 0.04978], [0.49926, 0.69951, 0.10224], [0.25161, 0.89969, 0.95022], [-0.00067, 0.09348, 0.79827], [0.75613, 0.29274, 0.65397], [0.50103, 0.89768, 0.69951], [0.24417, 0.08868, 0.55314], [0.0061, 0.30617, 0.39914], [0.75567, 0.49998, 0.24346], [0.49897, 0.10232, 0.30049], [0.24409, 0.29511, 0.13945], [-0.0, 0.5, 0.0], [0.75591, 0.70489, 0.86055], [0.50074, 0.30049, 0.89776], [0.24433, 0.50002, 0.75654], [0.5, 0.5, 0.5], [0.24387, 0.70726, 0.34603]]}, "additives_sites": "One ordered arrangement, the lowest that the learned potential PET-MAD found on relaxing candidates. It also gave the starting volume.", "run_times": ["search of arrangements with the learned potential PET-MAD (20 atoms): 16 s on 16 vCPUs (Intel Xeon).", "r²SCAN relaxation of the cell, 2 runs (20 atoms): 232 to 237 s each on 16 vCPUs (AMD EPYC).", "r²SCAN bands in the DFT code (20 atoms): 98 s on 16 vCPUs (AMD EPYC)."]}